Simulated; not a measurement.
{"formula": "NpS2I2", "space_group": "C2/m", "property": "magnetic ground state among collinear orders", "method": {"name": "r²SCAN+rVV10", "program": "dft", "known_error": "On compounds of Ce, Yb and the actinides in our tests, it told rightly whether a magnet has a net moment or is an antiferromagnet in 29 of 41, and gave moments to 30 of 43 that have no magnetic order."}, "notes": ["The moments are spins alone, and a site's is that within a sphere whose radius is about 0.4 of its atom's shortest bond.", "The values with spin–orbit coupling rest on a further run, with no atom moved and the spins started along c. All the others leave it out. A small change in an actinide's spin doesn't show that the coupling matters little.", "A partly filled 5f shell has several states in r²SCAN, and a calculation can end in one that is up to 0.1 eV per atom above the lowest, with another gap and another ranking of the magnetic orders.", "The moments on neptunium are the spins alone, without the orbital moment, which opposes the spin and is usually as large or larger. The real moments on neptunium, and their order, may be quite different, or they may vanish.", "r²SCAN puts the filled 5f levels of neptunium too high and the empty ones too low, so the real gap may be much wider than r²SCAN's, as it was by 1.5 to 2 eV in our tests of three dioxides.", "With spin–orbit coupling a gap in r²SCAN+rVV10 is usually too narrow, so it needn't be nearer the real one than the gap without."], "caution": "Some of these results are doubtful; see the notes after them.", "structure": {"cell": {"a": 7.586, "b": 12.998, "c": 7.496, "beta": 111.23}, "sites": [["Np", "4g", 0, 0.1422, 0], ["S", "4i", 0.1098, 0, 0.2914], ["S", "4i", 0.2853, 0, 0.1381], ["I", "8j", 0.2488, 0.1854, 0.7502]], "relaxed_in": "r²SCAN+rVV10", "starting_structure": "a calculated one from the Alexandria database"}, "values": {"magnetic_order": "antiferromagnetic", "kind_of_order_is_decided_in_this_method": true, "net_moment_μB_per_formula_unit": 0.0, "site_moments_μB": {"Np": [3.02, -3.02], "I": [0.03, -0.03, 0.0]}, "with_spin_orbit": {"sizes_of_spin_moments_μB": {"Np": 2.85}}, "without_it_on_the_same_k_points": {"sizes_of_spin_moments_μB": {"Np": 3.02}}, "list_of_orders": [{"order": "spins opposed in all of the Np–Np pairs at 3.69 Å, all at 4.73 Å and all at 7.46 Å", "energy_meV_per_magnetic_atom": -8.9}, {"order": "the ground state's order (spins opposed in all of the Np–Np pairs at 3.69 Å, half at 4.73 Å and all at 7.46 Å)", "energy_meV_per_magnetic_atom": -8.8}, {"order": "spins opposed in all of the Np–Np pairs at 3.69 Å, half at 4.73 Å and none at 7.46 Å", "energy_meV_per_magnetic_atom": -8.5}, {"order": "spins opposed in all of the Np–Np pairs at 3.69 Å, none at 4.73 Å and all at 7.46 Å", "energy_meV_per_magnetic_atom": -8.4}, {"order": "parallel spins", "energy_meV_per_magnetic_atom": 0}]}, "ground_state": {"method": "r²SCAN+rVV10", "program": "dft", "energy_above_hull_meV_per_atom": 11}, "notes_on_the_results": {"notes": ["By their coarse meshes of k-points, the list's energies can be several meV off.", "Spins are opposed in all of the Np–Np pairs at 3.70 Å and in half at 4.72 Å. The spins form (1 1 −1) layers 1.6 to 4.0 Å apart, two up and two down.", "This is the lowest state found from 17 collinear starts. The list's distances and energies, per Np, are from rougher runs with fewer k-points, on the structure relaxed from parallel spins. With the two compared states relaxed and with the full k-points, this state lies 11.0 meV per Np below parallel spins. The order that is lowest in the list has no final run to set against this one, so the pattern of the opposed spins is in doubt. The list leaves out further states, from −8.3 up.", "In its magnetic order, a distortion shifts atoms by up to 0.02 Å, which is averaged out in the structure that is given. Before that averaging, Np has 4 S at 2.73 to 2.77 Å."]}}